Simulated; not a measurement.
{"formula": "LiCe3(PO4)4", "space_group": "P1", "property": "effective masses", "method": {"name": "r²SCAN+U without spin–orbit coupling or phonons, as the bare bands' conductivity masses, averaged over each edge's carriers at 300 K", "program": "The DFT code and BoltzTraP2 26.3.1", "known_error": "Our tests don't cover masses that fail their checks, or that are from a gap under 0.1 eV."}, "notes": ["Values are capped at 50 mₑ. A heavier mass is only rough, and the interpolation's noise can make it far too light.", "The calculated cell is nearly 2 copies of a smaller one. That folds the bands, so the next band can be the same one, brought from another wavevector.", "These masses can depend strongly on the U, and with the same U two codes differed by a quarter in one of our tests. Real carriers in such a crystal may hop as small polarons, which are left out.", "The remaining notes are on the crystal's structure and ground state.", "An order of f orbitals can distort a crystal far more here than it really does.", "In our tests on UO₂, CeO₂ and CeF₃, the gap in r²SCAN+U was about 1 to 3 eV too narrow (against the measured gaps in Chen and Kaltsoyannis, J. Phys. Chem. C 126, 11426, 2022; Lukens et al., Chemical Science, 2023; and Itoh et al., Journal of Luminescence, 2009).", "r²SCAN+U can choose the wrong magnetic order, or give one to a crystal that really has none."], "caution": "Some of these results are doubtful; see the notes after them.", "structure": {"cell": {"a": 5.835, "b": 5.846, "c": 9.26, "alpha": 84.18, "beta": 83.29, "gamma": 73.63}, "sites": [["Li", "1a", 0, 0, 0], ["Ce", "1a", 0.1821, 0.0786, 0.3919], ["Ce", "1a", 0.5548, 0.4544, 0.5365], ["Ce", "1a", 0.6755, 0.5947, 0.9204], ["P", "1a", 0.2979, 0.2063, 0.787], ["P", "1a", 0.4451, 0.3294, 0.1555], ["P", "1a", 0.8134, 0.7102, 0.2799], ["P", "1a", 0.9301, 0.8344, 0.6617], ["O", "1a", 0.0456, 0.3068, 0.8598], ["O", "1a", 0.1816, 0.7403, 0.58], ["O", "1a", 0.2811, 0.1686, 0.1484], ["O", "1a", 0.2951, 0.2028, 0.6181], ["O", "1a", 0.3522, 0.5832, 0.0842], ["O", "1a", 0.4047, 0.9553, 0.8556], ["O", "1a", 0.4532, 0.3339, 0.3238], ["O", "1a", 0.463, 0.374, 0.7945], ["O", "1a", 0.558, 0.7977, 0.3612], ["O", "1a", 0.6967, 0.2396, 0.0765], ["O", "1a", 0.7686, 0.6688, 0.6501], ["O", "1a", 0.8019, 0.7007, 0.1173], ["O", "1a", 0.836, 0.083, 0.5812], ["O", "1a", 0.9061, 0.4579, 0.3585], ["O", "1a", 0.9339, 0.844, 0.825], ["O", "1a", 0.9676, 0.872, 0.3002]], "relaxed_in": "r²SCAN+U (U = 1 eV on Ce)", "starting_structure": "a guess, made by putting other elements into another crystal's structure, and relaxing or resizing it with learned potentials"}, "values": {"electron_mass_mₑ": null, "hole_mass_mₑ": null}, "ground_state": {"method": "r²SCAN+U", "program": "dft", "energy_above_hull_meV_per_atom": 0, "magnetic_order": "ferromagnetic", "kind_of_order_is_decided_in_this_method": false}, "notes_on_the_results": {"notes": ["Carrier masses, by BoltzTraP2 on the DFT code's bands in r²SCAN+U without spin–orbit coupling, whose gap is 0.10 eV. They are averaged over the carriers in all of a band edge's valleys at 300 K, with one relaxation time. The figures in these notes are only a guide, and aren't given as values.", "Electrons: 56 mₑ at 12° from the normal to the bc plane, 150 at 10° from b and 12000 normal to the ab plane, with a harmonic mean of 120. Their density-of-states mass, that of one band with both spins which would hold as many carriers as all their valleys do, is 17.3 mₑ. At the edge's own wavevector, the next band of its spin lies 0.20 eV higher. Among the states within 0.1 eV of the edge, that vertical distance falls to about 0.15 eV. The other spin's edge lies about 0.21 eV higher.", "Holes: 33.7 mₑ at 2° from b, 340 at 6° from the normal to the bc plane and 16000 normal to the ab plane, with a harmonic mean of 92. Their density-of-states mass, that of one band with both spins which would hold as many carriers as all their valleys do, is 16.7 mₑ. At the edge's own wavevector, the next band of its spin lies 1.69 eV lower. Among the states within 0.1 eV of the edge, that vertical distance falls to about 1.55 eV. The other spin's edge lies about 1.56 eV lower.", "With a gap under 0.1 eV the masses are unsure, since a slight error in the levels could close it, or change a light mass greatly.", "The remaining notes are on the crystal's structure and ground state.", "The crystal's relaxation began in space group Cm with 24 atoms in the primitive cell, and didn't keep that symmetry.", "The magnetic order is undecided, since the lowest states are too close to rank with confidence."]}, "run_times": {"this_property": ["r²SCAN+U single point with band energies, 4 runs (24 atoms, 336 k-points, spin-polarised): from 12 min (bands at 40 k-points) to 19 min (bands at 320 k-points) on 16 vCPUs (Intel Xeon), summing to 62 min.", "BoltzTraP2, band interpolation and Boltzmann transport (24 atoms, 16 bands, 99 irreducible k-points): 7 s on 4 vCPUs (AMD EPYC).", "Together these used 17 vCPU-hours."]}}